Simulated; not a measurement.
{"formula": "Fe2(C2O4)(HPO4)2·2H2O", "space_group": "P-1", "property": "lattice thermal conductivity", "of": {"temperature_K": 600}, "method": {"name": "the phonons' Boltzmann equation with three-phonon, four-phonon and isotope scattering but none by spins, and wave-like tunnelling between branches, on forces from r²SCAN+U+rVV10", "program": "The DFT code, phono3py 4.13 and FourPhonon 1.3, with our own scripts for the force constants", "known_error": "In our tests near 300 K, some in PBEsol, crystals that were too anharmonic for this method or had imaginary modes came out at 0.3 to 4 times the measured value."}, "notes": ["The forces are those of the antiferromagnetic state that was calculated, at 0 K. Heat that the spins carry is left out, and so is their scattering of phonons. That scattering would lower the lattice's part, above all where the spins are disordered. In our test at 300 K, MnF₂, MnO and MnTe, and NiO and Fe₂O₃ with a U, came out at 0.7 to 1.4 times their measured conductivities, but Cr₂O₃ at 3.4 times.", "An element's sites are numbered in the order in which the structure lists them.", "Wavevectors q are in the reciprocal axes of the conventional cell.", "The remaining notes are on the crystal's structure and ground state.", "In our tests on oxides, the gap in r²SCAN with a U missed measured ones by 0.5 eV on average, and was about as often too wide as too narrow.", "r²SCAN+U+rVV10 can choose the wrong magnetic order, or give one to a crystal that really has none."], "caution": "Some of these results are doubtful; see the notes after them.", "values": {"conductivity_W_per_m_K": null}, "structure": {"cell": {"a": 4.989, "b": 7.555, "c": 7.571, "alpha": 96.14, "beta": 101.17, "gamma": 107.08}, "sites": [["Fe", "2i", 0.0369, 0.256, 0.2974], ["H", "2i", 0.2521, 0.0823, 0.607], ["H", "2i", 0.253, 0.4009, 0.9787], ["H", "2i", 0.4534, 0.9617, 0.671], ["C", "2i", 0.1251, 0.9735, 0.0533], ["P", "2i", 0.3564, 0.4553, 0.712], ["O", "2i", 0.2039, 0.8529, 0.9715], ["O", "2i", 0.2121, 0.6018, 0.6718], ["O", "2i", 0.2293, 0.0584, 0.2161], ["O", "2i", 0.229, 0.3375, 0.8521], ["O", "2i", 0.2529, 0.9545, 0.6183], ["O", "2i", 0.2973, 0.3077, 0.5418], ["O", "2i", 0.3174, 0.4509, 0.2065]], "relaxed_in": "r²SCAN+U+rVV10 (U = 2.5 eV on Fe)", "starting_structure": "a measured one from the Crystallography Open Database"}, "ground_state": {"method": "r²SCAN+U+rVV10", "program": "dft", "energy_above_hull_meV_per_atom": 31, "magnetic_order": "antiferromagnetic"}, "notes_on_the_results": {"notes": ["The conductivity isn't settled, since the calculation gives its phonons a mean width of 18.6% of their frequencies, counting none as over 100%, which is too wide for the method, whose limit is 8%. That width may be the method's error, since the crystal has stiff bonds, with phonons up to 3496 cm⁻¹, and where such bonds swing, as in a molecular ion, this method can overstate four-phonon scattering. Without four-phonon scattering, whose calculated rates are unsure once they are so high, the mean width would be 4.5%. The fitted force constants give no imaginary phonon.", "Much of the heat would pass by tunnelling between modes, which this method overestimates in a crystal of weakly bound layers, chains or molecules. The solution itself came to 1.72 W/(m K), as a mean over directions. That and the figures below may be far off, and count as no values. In our tests, crystals that were too anharmonic mostly came out at 0.4 to 0.9 times their measured conductivities, but CuI at 4 times. The force constants were fitted to the forces in 142 randomly displaced supercells, with Born charges found by perturbation theory with PBEsol+U, on the crystal as relaxed in that, with a U of 3.5 eV on Fe.", "By direction, the solution came to 1.57 W/(m K) along a, 1.71 along b and 1.79 along c, and its principal values are 1.22, 1.67 and 2.28. The lowest lies 48° from c. The lowest isn't settled, since much of it is tunnelling between modes, which this method overestimates across weakly bound layers or chains.", "The heat capacity is 3.10 MJ/(m³ K). In displacements as large as classical thermal motion's, the cubic forces are 21% of the harmonic ones. The strongest bonds set that figure, which says little of a loosely held atom. Over all the modes, most of which carry little heat, the phonons' widths are on average 18.6% of their frequencies, and would be 4.5% without four-phonon scattering. Four-phonon collisions make 41% of the scattering of those that carry the heat.", "Half of the heat is carried by phonons below 51 cm⁻¹, and nine tenths below 245, in a spectrum that reaches 3496 and whose widest gap runs from 1714 to 3158. Half is carried by free paths of over 8.6 nm, in modes that hold 0.38% of the heat capacity. Half is carried by phonons that are faster than 2.9 km/s, and half by those that live longer than 2.4 ps. These medians follow whichever modes still carry the heat, so more scattering can raise them.", "By frequency, in steps of 50 cm⁻¹ from zero, the shares of the heat are 47, 30, 6, 4, 3, 2, 1, 1 and 1%, with 4% above 450. By branch, counted from the lowest at each wavevector, the first 6 carry 23, 34, 18, 2, 1 and 2%, and the other 72 together 19%.", "These are the 8 modes with the largest shares of the heat on this mesh of 225 wavevectors, each with its number of equivalent wavevectors, its frequency, speed and lifetime, and their joint share: branch 2 at q = (1/9, 0, 0), ×2, 23 cm⁻¹, 3.7 km/s, 17 ps, 6.8%; branch 3 at q = (1/9, 0, 0), ×2, 42 cm⁻¹, 4.9 km/s, 6.0 ps, 4.1%; branch 2 at q = (1/9, −1/5, 0), ×2, 33 cm⁻¹, 3.3 km/s, 11 ps, 4.0%; branch 1 at q = (0, 1/5, 0), ×2, 24 cm⁻¹, 2.7 km/s, 13 ps, 3.2%; branch 2 at q = (0, 0, 1/5), ×2, 30 cm⁻¹, 3.3 km/s, 7.4 ps, 2.9%; branch 3 at q = (1/9, 0, −1/5), ×2, 55 cm⁻¹, 5.5 km/s, 2.9 ps, 2.8%; branch 2 at q = (0, 1/5, 0), ×2, 35 cm⁻¹, 3.6 km/s, 5.2 ps, 2.3%; branch 3 at q = (1/9, −1/5, 0), ×2, 54 cm⁻¹, 5.0 km/s, 2.5 ps, 2.1%. The modes nearest Γ also stand for the longer waves that the mesh misses, so their shares, and those of the lowest frequencies, depend on the mesh. The four-phonon rates are sampled at random, so the lifetime and share of a mode that is scattered mostly that way can be far off.", "It would be 43% higher without four-phonon scattering, the same with one isotope of each element, and the same by relaxation times. Tunnelling between modes gives 56% of it, or 0.96 W/(m K), which is left out of the shares of the heat above. Our own correction for the longest sound waves, which phono3py's mesh samples poorly, gives 9% of the conductivity. In grains of 100 nm, whose walls scatter every phonon, it is 1.62 W/(m K), or 94% as much. That includes 0.97 W/(m K) of tunnelling, which was calculated again with the walls' scattering added to the modes' widths. Of the heat in those grains, tunnelling aside, half is carried below 55 cm⁻¹ and nine tenths below 274, and the lowest three branches carry 71%. Tunnelling isn't calculated again for the mean values without four-phonon scattering and with one isotope of each element, but is held at 0.96 W/(m K).", "By the fitted force constants, the lowest optical mode at Γ is 81 cm⁻¹, with 71% of its kinetic energy on O (30% on O4 and 23% on O2), 14% on P and 12% on Fe; and the lowest mode of the waves that double the cell, at q = (0, 0, 1/2), is 45 cm⁻¹, with 54% of its kinetic energy on O (13% on O4 and 12% on O2), 27% on Fe and 19% on P. A mode can be low because its atoms are heavy, so these shares needn't show which atom is held most loosely.", "At 600 K its phonons are strongly damped. Heat then also shifts their frequencies, which is left out, and can change the value by a third or more. The widths and the four-phonon share may be too high, and the conductivity too low, since the crystal has stiff bonds, with phonons up to 3496 cm⁻¹, and where such bonds swing, as in a molecular ion, this method can overstate four-phonon scattering. Hydrogen's zero-point motion is large, and its effect on the force constants is left out. In our test, r²SCAN gave LiH 1.5 times its measured conductivity, and NaH 3 times a pressed pellet's.", "A separate calculation of its harmonic spectrum, by frozen waves, found no imaginary mode at its own wavevectors."]}, "run_times": {"this_property": ["Drawing of randomly displaced supercells: 6 s on 4 vCPUs (AMD EPYC).", "r²SCAN+U+rVV10 single point, 146 runs (spin-polarised): from 12 s (78 atoms, 4 k-points) to 80 s (130 atoms, 6 k-points) on 16 vCPUs (Intel Xeon), summing to 83 min.", "PBEsol+U single point (26 atoms, 40 k-points, spin-polarised): 15 s on 16 vCPUs (Intel Xeon).", "PBEsol+U relaxation, 2 runs (26 atoms, spin-polarised): 48 s (40 k-points, 10 steps) and 69 s (160 k-points, 2 steps) on 16 vCPUs (Intel Xeon).", "PBEsol+U single point with band energies, 2 runs (26 atoms, 160 k-points, spin-polarised): 63 s (bands at 155 k-points) and 65 s (bands at 85 k-points) on 16 vCPUs (Intel Xeon).", "PBEsol+U DFPT permittivity and Born charges with their ground state (26 atoms, 60 k-points, further k-points of its own for the field's response, spin-polarised): 69 s on 16 vCPUs (Intel Xeon).", "phono3py and FourPhonon, phonon Boltzmann transport with three-phonon scattering and randomly sampled four-phonon processes, after a fit of force constants to given forces (26 atoms, 225 three-phonon q-points): 23 min on 16 vCPUs (AMD EPYC).", "Together these used 30 vCPU-hours."]}}